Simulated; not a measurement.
{"formula": "SrIrSiN", "space_group": "P4/nmm", "property": "relaxed structure and formation energy", "method": {"name": "r²SCAN", "program": "our DFT code", "known_error": "On compounds other than oxides and halides in our tests, it missed measured formation enthalpies by 0.06 eV per atom and volumes by 1.6% on average. Its competing phases and elements may have used any of our builds. Put on one zero, their energies agreed within 0.13 meV per atom in nine of ten, but about one magnetic run in fifty ended in another state."}, "notes": ["A learned potential took the relaxation's first steps, and DFT finished it. No distortion of lower symmetry was looked for, except any that an order of spins or orbitals brings, so the crystal may be unstable against one.", "The values with spin–orbit coupling rest on a further run, with no atom moved. All the others leave it out. In our tests on six compounds, our DFT code and VASP differed by 0.01 eV per atom on average in the coupling's effect on the formation energy.", "The hull is built from a list of measured and predicted phases of these elements, in the same method. Most of those were relaxed by a learned potential and then loosely by DFT, which in a few left the potential's cell as it was.", "In our tests the cohesive energies of 22 transition metals missed by 0.4 eV per atom on average, and a compound carries its elements' errors in proportion.", "The states at the Fermi level are averaged over about 0.1 eV.", "The formation energy is relative to fcc Sr (ferromagnetic in r²SCAN, unlike the real metal; the moments lower that metal by about 8 meV per Sr atom), fcc Ir, diamond Si and N₂ molecules.", "Our list of phases has no other structure of this formula, so none was compared."], "structure": {"origin_choice": 2, "cell": {"a": 3.999, "c": 8.479}, "sites": [["Sr", "2c", 0.25, 0.25, 0.3511], ["Ir", "2a", 0.75, 0.25, 0], ["Si", "2c", 0.25, 0.25, 0.8494], ["N", "2c", 0.25, 0.25, 0.6509]], "relaxed_in": "r²SCAN", "before_relaxation": {"source": "a guess, made by putting other elements into another crystal's structure, and relaxing or resizing it with learned potentials", "space_group": "P4/nmm", "origin_choice": 2, "cell": {"a": 4.001, "c": 8.46}, "sites": [["Sr", "2c", 0.25, 0.25, 0.3496], ["Ir", "2a", 0.75, 0.25, 0], ["Si", "2c", 0.25, 0.25, 0.8485], ["N", "2c", 0.25, 0.25, 0.6508]]}}, "values": {"formation_energy_eV_per_atom": -1.164, "energy_above_hull_meV_per_atom": 0, "cohesive_energy_eV_per_atom": 5.76, "band_gap_eV": 0.0, "states_at_fermi_level_per_eV_per_atom": 0.1, "unenhanced_sommerfeld_coefficient_mJ_per_K2_per_mol_of_atoms": 0.23, "density_g_per_cm3": 7.89, "volume_Å3_per_atom": 16.95, "magnetic_order": "none", "formation_energy_with_spin_orbit_eV_per_atom": -1.154, "band_gap_with_spin_orbit_eV": 0.0, "states_at_fermi_level_with_spin_orbit_per_eV_per_atom": 0.1, "dimensions_of_bonding": 3, "is_polar": false, "nearest_neighbours_Å": {"Si–N": 1.68, "Ir–Si": 2.37, "Sr–N": 2.54}, "neighbours": {"Sr": "5 N (1 at 2.54 and 4 at 2.83 Å), 4 Si at 3.30 Å and 4 Ir at 3.59 Å", "Ir": "4 Si at 2.37 Å, 4 Ir at 2.83 Å and 4 Sr at 3.59 Å", "Si": "1 N at 1.68 Å, 4 Ir at 2.37 Å and 4 Sr at 3.30 Å", "N": "1 Si at 1.68 Å and 5 Sr (1 at 2.54 and 4 at 2.83 Å) [NSiSr₅ octahedron, uneven bonds]"}, "shortest_distances_of_other_pairs_Å": {"Sr–Sr": 3.79, "Si–Si": 3.81}, "lowest_mixture_of_other_formulas": [{"formula": "SrSiN2", "space_group": "P2_1/c", "share_of_atoms": 0.5, "formation_energy_eV_per_atom": -1.391, "structure_is_from": "the Materials Project"}, {"formula": "SrIr2Si2", "space_group": "I4/mmm", "share_of_atoms": 0.312, "formation_energy_eV_per_atom": -0.959, "structure_is_by_analogy": true}, {"formula": "SrIr2", "space_group": "P4_132", "share_of_atoms": 0.188, "formation_energy_eV_per_atom": -0.379, "structure_is_from": "our own calculations"}], "energy_above_that_mixture_meV_per_atom": -98}, "notes_on_the_results": {"notes": ["Through its 5 N, Sr shares edges with 8 Sr, and corners with 4 Sr (Sr–N–Sr 179°). That count leaves out Ir and Si.", "The relaxed crystal is itself among the listed phases, one built by analogy with a form of CeIrSiN.", "No moments survive from a start with parallel spins.", "Its electrons could fill whole bands, but these overlap the next by at least 1.06 eV."]}, "run_times": {"relaxation_and_ground_state": ["The learned potential PET-MAD, first guess at the structure, which DFT may not use (8 atoms): 18 s on 4 vCPUs (AMD EPYC).", "Our DFT code, r²SCAN single point, 4 runs (8 atoms): from 7 s (294 k-points, light settings) to 19 s (648 k-points) on 4 vCPUs (AMD EPYC), summing to 47 s.", "Our DFT code, r²SCAN relaxation (8 atoms, 294 k-points, 5 steps): 14 s on 4 vCPUs (AMD EPYC).", "Our DFT code, r²SCAN relaxation (8 atoms, 648 k-points, 4 steps): 10 s on 16 vCPUs (AMD EPYC).", "Our DFT code, r²SCAN single point with band energies (8 atoms, 300 k-points, bands at 160 k-points): 17 s on 4 vCPUs (AMD EPYC).", "Our DFT code, r²SCAN single point with density of states (8 atoms, 128 k-points, 1,024-point k-mesh for the density of states): 14 s on 4 vCPUs (AMD EPYC).", "Our DFT code, r²SCAN+SOC single point with density of states (8 atoms, 128 k-points, 1,024-point k-mesh for the density of states): 13 s on 16 vCPUs (AMD EPYC).", "Together these used 13 vCPU-minutes."]}}